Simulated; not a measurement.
{"formula": "Y2Si2O7", "space_group": "P2_1/m", "property": "point defect", "of": {"defect": "interstitial H"}, "method": {"name": "r²SCAN supercell at one k-point, searched from several starting structures in PBEsol, corrected for its size, and set against HSE06's band edges", "program": "VASP 6.6.1, with our DFT code for the band edges and the permittivity, and pydefect 0.10.1 for the correction", "known_error": "Hydrogen's levels were 0.07 eV from measured ones on average in eight semiconductors, though in wide gaps it came out deep where a shallow state is also seen; formation energies were 0.5 eV off for Schottky and Frenkel pairs, nearly all in halides, and a like calculation of neutral oxygen vacancies was 0.8 eV off."}, "notes": ["Charges from +1 to −1 were calculated, in a supercell of 66 atoms whose images lie 9.5 Å apart. There, at one mean-value k-point, away from Γ, VASP relaxed eleven defect structures with PBEsol, and then, with r²SCAN, the best at each charge that the defect held. A relaxation stops, often at its first step in the second functional, once it is predicted to gain under 4 meV more in the first or 8 meV in the second, and that gain is counted. One that runs out of steps may have up to 50 meV left. The size correction (after Kumagai and Oba) uses a static permittivity of 8.8 to 10.1 by axis.", "Only its likeliest places were calculated, so a lower one may have been missed. Only the nearest neighbours are listed, so longer bonds may be left out. HSE06 often makes so wide a gap too narrow, by a few tenths of an eV or, in the widest, by over 2 eV, so levels may lie further from one edge or both than is given, and one just inside the true gap may be missed. The edges' error also passes into the formation energies of charged states, and of those with a shallow or localised carrier.", "The remaining notes are on the crystal's structure and ground state.", "A real form can lie above another if it is made at high pressure or temperature. DFT can also misrank two forms, as r²SCAN puts rutile above anatase, and hcp Co above bcc.", "The gap in r²SCAN is typically 20 to 30% too narrow, by our tests."], "caution": "The crystal's structure or ground state is in some doubt; see the notes after the results.", "structure": {"cell": {"a": 5.039, "b": 8.074, "c": 7.342, "beta": 108.82}, "sites": [["Y", "4f", 0.2296, 0.0079, 0.2521], ["Si", "2e", 0.1532, 0.25, 0.5732], ["Si", "2e", 0.7131, 0.25, 0.1326], ["O", "2e", 0.4279, 0.25, 0.1856], ["O", "2e", 0.9288, 0.25, 0.6872], ["O", "2e", 0.9897, 0.25, 0.3354], ["O", "4f", 0.2173, 0.5847, 0.9663], ["O", "4f", 0.3305, 0.0805, 0.5934]], "relaxed_in": "r²SCAN", "starting_structure": "a calculated one from the Materials Project"}, "values": {"host_band_gap_eV": 7.07, "stable_charges": [1, -1], "transition_levels": [{"charges": "+1/-1", "above_valence_band_eV": 4.12, "below_conduction_band_eV": 2.95}], "formation_energy_with_fermi_level_at_valence_band_top_eV": {"+1": -2.11, "-1": 6.13}, "formation_energy_with_fermi_level_in_mid_gap_eV": 1.42, "growth_for_these_energies": {"favours_the_defect": "most", "chemical_potentials_from_elements_at_0_K_eV": {"H": -0.71}, "in_equilibrium_with": ["H₂ gas at 1000 K and 1 bar"]}}, "ground_state": {"method": "r²SCAN", "program": "our DFT code", "energy_above_hull_meV_per_atom": 6, "magnetic_order": "none"}, "notes_on_the_results": {"notes": ["Aligned by the mean electrostatic potential, HSE06's valence-band top lies 0.82 eV below r²SCAN's, and its conduction-band bottom 0.27 eV above r²SCAN's, whose gap is 5.98 eV with the supercell's settings. Unless it is said below, a deep level stays put while those edges move, so its depth changes by that edge's shift.", "The level (+1/−1) takes more than one electron at once (negative U), and there the charge 0 lies 1.10 eV higher.", "At a charge of +1, it has 1 O at 1.01 Å. At a charge of −1, it has 1 Si at 1.59 Å.", "With the Fermi level at the valence-band top, the formation energy is 3.11 eV at a charge of 0. By these runs that charge is never stable.", "H₂ is taken as no richer than at 1000 K and 1 bar, and all else is at 0 K. Steam and hydrogen's other gaseous compounds are counted only as solids at 0 K, so in a crystal that hydrogen reduces easily the true formation energy is higher. With the Fermi level less than 2.11 eV above the valence-band top, or less than 0.94 eV below the conduction-band bottom, its energy is below zero, so it would form until it had pushed the Fermi level back.", "The remaining notes are on the crystal's structure and ground state.", "The crystal lies 6 meV per atom above another structure of this formula, a measured one (COD 2013549) in space group C2/m."]}, "run_times": {"this_property": ["Our DFT code, r²SCAN single point (22 atoms, 36 k-points): 6 s on 4 vCPUs (AMD EPYC 9R45).", "Our DFT code, HSE06 single point with band energies (22 atoms, 24 k-points, bands at 1 k-point): 43 s on 16 vCPUs (AMD EPYC).", "Our DFT code, r²SCAN single point with band energies (22 atoms, 72 k-points, bands at 4 k-points): 31 s on 4 vCPUs (Intel Xeon Platinum 8259CL).", "Our DFT code, r²SCAN DFPT Γ-point phonons, permittivity and Born charges with their ground state (22 atoms, 36 k-points, further k-points of its own for the field's response): 3.3 min on 4 vCPUs (Intel Xeon Platinum 8259CL).", "pydefect, finite-size charge corrections, 11 runs: 2 to 3 s each on 4 vCPUs (AMD EPYC), summing to 32 s.", "Its runs, timed or not, include those on the perfect crystal, and any on an element, but not those behind its hull of competing phases."]}}